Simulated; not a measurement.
{"formula": "Sr2AlGe2", "space_group": "C2/m", "property": "relaxed structure and formation energy", "method": {"name": "r²SCAN", "program": "dft", "known_error": "On alloys and other crystals with few anions or none in our tests, it missed measured formation enthalpies by 0.05 eV per atom and volumes by 1.5% on average. Its competing phases and elements may have used any of our builds. Put on one zero, their energies agreed within 0.13 meV per atom in nine of ten, but about one magnetic run in fifty ended in another state."}, "notes": ["A learned potential took the relaxation's first steps, and DFT finished it. No distortion of lower symmetry was looked for, except any that an order of spins or orbitals brings, so the crystal may be unstable against one.", "The hull is built from a list of measured and predicted phases of these elements, in the same method. Most of those were relaxed by a learned potential and then loosely by DFT, which in a few left the potential's cell as it was.", "The states at the Fermi level are averaged over about 0.1 eV.", "A label such as Sr1 counts that element's sites, in the structure's order.", "The formation energy is relative to fcc Sr (ferromagnetic in r²SCAN, unlike the real metal; the moments lower that metal by about 8 meV per Sr atom), fcc Al and diamond Ge.", "Our list of phases has no other structure of this formula, so none was compared."], "structure": {"cell": {"a": 11.881, "b": 4.522, "c": 11.072, "beta": 114.08}, "sites": [["Sr", "4i", 0.1053, 0, 0.4112], ["Sr", "4i", 0.2853, 0, 0.8472], ["Al", "4i", 0.4427, 0, 0.1874], ["Ge", "4i", 0.0423, 0, 0.915], ["Ge", "4i", 0.3895, 0, 0.3835]], "relaxed_in": "r²SCAN", "before_relaxation": {"source": "a calculated one from the Alexandria database", "space_group": "C2/m", "cell": {"a": 11.964, "b": 4.563, "c": 11.115, "beta": 114.84}, "sites": [["Sr", "4i", 0.1071, 0, 0.4108], ["Sr", "4i", 0.2839, 0, 0.8453], ["Al", "4i", 0.4468, 0, 0.1894], ["Ge", "4i", 0.0463, 0, 0.9178], ["Ge", "4i", 0.3907, 0, 0.3858]]}}, "values": {"formation_energy_eV_per_atom": -0.551, "energy_above_hull_meV_per_atom": 72, "cohesive_energy_eV_per_atom": 3.54, "band_gap_eV": 0.0, "states_at_fermi_level_per_eV_per_atom": 0.4, "unenhanced_sommerfeld_coefficient_mJ_per_K2_per_mol_of_atoms": 0.95, "density_g_per_cm3": 4.25, "volume_Å3_per_atom": 27.16, "magnetic_order": "none", "dimensions_of_bonding": 3, "is_polar": false, "nearest_neighbours_Å": {"Ge–Ge": 2.47, "Al–Ge": 2.5, "Sr–Ge": 3.19}, "neighbours": {"Sr1": "6 Ge at 3.19 to 3.51 Å, 2 Al at 3.33 Å and 3 Sr (1 at 3.76 and 2 at 3.91 Å)", "Sr2": "7 Ge at 3.27 to 3.62 Å and 4 Al (1 at 3.41, 2 at 3.43 and 1 at 3.45 Å)", "Al": "3 Ge (1 at 2.50 and 2 at 2.57 Å) and 6 Sr at 3.33 to 3.45 Å", "Ge1": "1 Ge at 2.47 Å, 2 Al at 2.57 Å and 6 Sr at 3.27 to 3.62 Å", "Ge2": "1 Al at 2.50 Å, 1 Ge at 2.83 Å (Al–Ge–Ge 109°) and 7 Sr at 3.19 to 3.51 Å"}, "lowest_mixture_of_other_formulas": [{"formula": "SrAlGe", "space_group": "P6_3/mmc", "share_of_atoms": 0.6, "formation_energy_eV_per_atom": -0.559, "structure_is_by_analogy": true}, {"formula": "SrGe", "space_group": "Cmcm", "share_of_atoms": 0.4, "formation_energy_eV_per_atom": -0.721, "structure_is_from": "the Materials Project"}], "energy_above_that_mixture_meV_per_atom": 72}, "notes_on_the_results": {"notes": ["No moments survive from a start with parallel spins."]}, "run_times": {"relaxation_and_ground_state": ["The learned potential PET-MAD, first guess at the structure, which DFT may not use (10 atoms): 9 s on 4 vCPUs (AMD EPYC).", "r²SCAN single point, 2 runs (10 atoms): 8 s (128 k-points, light settings) and 21 s (40 k-points, spin-polarised) on 4 vCPUs (AMD EPYC).", "r²SCAN single point, 2 runs (10 atoms): 9 s (128 k-points, spin-polarised, light settings) and 13 s (384 k-points) on 16 vCPUs (AMD EPYC).", "r²SCAN relaxation (10 atoms, 180 k-points, 9 steps): 17 s on 16 vCPUs (AMD EPYC).", "r²SCAN single point with band energies (10 atoms, 200 k-points, bands at 254 k-points): 17 s on 16 vCPUs (AMD EPYC).", "Together these used 17 vCPU-minutes."]}}